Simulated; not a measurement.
{"material": "CuZn(110) on W-ended WC(0001) (tungsten carbide structure)", "family": "metal films on conducting carbides and nitrides", "design": {"metal": "CuZn(110)", "substrate": "WC(0001):W"}, "interface": "CuZn(110) on W-ended WC(0001) (tungsten carbide structure)", "metal_structure": "caesium chloride", "model": "A clean film on a clean face, at 0 K. It is strained to a common cell with at least six of its atoms to a layer, and never to a smaller one or a multiple of that, even where the two lattices match, so it usually meets the face at many different sites. The work of adhesion is the work to part them, or twice the metal's surface energy if that is less. The contact angle follows from it by the Young–Dupré equation.", "method": "r²SCAN+rVV10 with PAW at 450 eV, in the DFT code. The learned potential PET-MAD searched for the face's reconstruction and the film's placing, and DFT relaxed the lowest that it found, with the ceramic's lower half held and the film's outer layers rigid. There is no dipole correction. Each material's crystal and surface energy, and an insulator's band edges, were calculated once beforehand, and aren't among this design's timed runs.", "check_against_measurements": {"summary": "The work of adhesion was compared with published wetting, mostly read at second hand (Samsonov 1980, Xiao 1996, Nicholas 1998, Frage 2002, and others). Nearly all is of liquid drops, whose works were divided by 0.78, the median ratio of the liquids' measured tensions to the calculated surface energies. Only six pairs on these crystals were scored, too few for a verdict. Changes between Ag, Cu, Co and Ni on TiN were 0.89 J/m² off, against 1.68 for predicting none. The one change of substrate was 2.7 J/m² off, against a single doubtful angle for Co on ZrN, so the least change is supported only for a change of metal. On TiN and TiC, Ag, Cu, Co and Sn came out 0.5 to 1.2 J/m² too high. Pairs that reacted in the laboratory or were disputed were left out, though some are allowed here, such as Co on TiC. The angle was not scored, and the height is unchecked. Those six are all on the rock salt structure. Two that were found later, Cu on Mo₂C and Ag on Ti₂SnC, were missed by 0.1 and 0.2 J/m². The second was calculated to wet fully, so its value is just twice silver's surface energy. The other structures are unchecked, as are films of Sb, Bi and compounds.", "properties": {"work of adhesion": {"bar": "missed, with an error in a change of 1.30 J/m² where at most 0.45 was allowed, on 4 independent changes where 8 were needed", "least_change_taken_as_resolved": "1.5 J/m²"}}}, "warnings": ["The film is perfectly ordered, and none of its elements is let gather at a face. Its contact angle is only formal."], "caution": "Some of these results are doubtful; see the notes after them.", "work_of_adhesion_J_per_m2": 3.23, "work_to_part_J_per_m2": 3.92, "work_to_part_before_sides_relax_J_per_m2": 4.33, "work_to_part_by_PET_MAD_J_per_m2": 3.66, "given_back_as_sides_relax_J_per_m2": {"film": 0.36, "ceramic": 0.05}, "contact_angle_degrees": 0, "metal_surface_energy_J_per_m2": 1.61, "ceramic_surface_energy_mean_of_both_faces_J_per_m2": 5.39, "first_layer_above_highest_ceramic_atom_angstrom": 2.2, "first_layer_to_nearest_ceramic_atom": {"Cu–W": {"least_angstrom": 2.58, "mean_angstrom": 2.61, "film_atoms": 6, "film_atoms_near_the_least": 6, "near_means_within_angstrom": 0.35}, "Cu–C": {"least_angstrom": 3.53, "mean_angstrom": 3.71, "film_atoms": 6, "film_atoms_near_the_least": 5, "near_means_within_angstrom": 0.35}, "Zn–W": {"least_angstrom": 2.59, "mean_angstrom": 2.64, "film_atoms": 6, "film_atoms_near_the_least": 6, "near_means_within_angstrom": 0.35}, "Zn–C": {"least_angstrom": 3.6, "mean_angstrom": 3.72, "film_atoms": 6, "film_atoms_near_the_least": 6, "near_means_within_angstrom": 0.35}}, "in_the_top_angstrom_of_a_cell_of_the_bare_face": "1 W", "area_angstrom2": 73.2, "film_principal_strains": [0.0208, 0.0001], "angle_as_laid_between_film_shortest_in_plane_bond_and_face_shortest_repeat_degrees": 19.1, "k_mesh": [5, 2, 1], "crystals": ["CuZn is indexed in Pm-3m, with a = 2.906 Å, as DFT relaxed it. It started from the Crystallography Open Database's entry 9008814, which PET-MAD relaxed first."], "structure_relaxed_by_PET_MAD": {"cell_angstrom": [[4.36, 2.517, 0.0], [-7.267, 12.586, 0.0], [0.0, 0.0, 26.29]], "elements": ["W", "W", "W", "W", "W", "W", "W", "W", "W", "W", "C", "C", "C", "C", "C", "C", "C", "C", "C", "C", "W", "W", "W", "W", "W", "W", "W", "W", "W", "W", "C", "C", "C", "C", "C", "C", "C", "C", "C", "C", "W", "W", "W", "W", "W", "W", "W", "W", "W", "W", "C", "C", "C", "C", "C", "C", "C", "C", "C", "C", "Zn", "Zn", "Zn", "Zn", "Zn", "Zn", "Cu", "Cu", "Cu", "Cu", "Cu", "Cu", "Zn", "Zn", "Zn", "Zn", "Zn", "Zn", "Cu", "Cu", "Cu", "Cu", "Cu", "Cu", "Zn", "Zn", "Zn", "Zn", "Zn", "Zn", "Cu", "Cu", "Cu", "Cu", "Cu", "Cu", "Zn", "Zn", "Zn", "Zn", "Zn", "Zn", "Cu", "Cu", "Cu", "Cu", "Cu", "Cu"], "positions_angstrom": [[-5.783, 10.102, 12.285], [-4.276, 12.58, 12.286], [-4.399, 7.506, 12.295], [-2.894, 10.06, 12.325], [-2.93, 4.979, 12.32], [-1.544, 7.558, 12.304], [-1.454, 2.518, 12.314], [-0.035, 5.03, 12.282], [0.027, 0.056, 12.317], [1.462, 2.509, 12.283], [-1.461, 10.918, 10.907], [-4.34, 10.916, 10.893], [-0.024, 8.367, 10.913], [-2.941, 8.393, 10.899], [1.442, 5.856, 10.9], [-1.48, 5.863, 10.91], [2.919, 3.356, 10.902], [0.002, 3.35, 10.903], [-2.874, 13.455, 10.902], [1.487, 0.843, 10.908], [-5.807, 10.074, 9.471], [-4.348, 12.594, 9.472], [-4.369, 7.548, 9.474], [-2.908, 10.07, 9.472], [-2.918, 5.028, 9.478], [-1.466, 7.546, 9.477], [-1.454, 2.515, 9.474], [-0.008, 5.031, 9.473], [0.011, 0.006, 9.475], [1.461, 2.519, 9.472], [-1.453, 10.908, 8.089], [-4.36, 10.908, 8.089], [0.0, 8.391, 8.089], [-2.907, 8.391, 8.089], [1.453, 5.874, 8.089], [-1.453, 5.874, 8.089], [2.907, 3.356, 8.089], [0.0, 3.356, 8.089], [-2.907, 13.425, 8.089], [1.453, 0.839, 8.089], [-1.456, 12.587, 6.59], [-4.363, 12.587, 6.59], [-0.003, 10.07, 6.59], [-2.91, 10.07, 6.59], [1.45, 7.553, 6.59], [-1.456, 7.553, 6.59], [2.904, 5.036, 6.59], [-0.003, 5.036, 6.59], [4.357, 2.518, 6.59], [1.45, 2.518, 6.59], [-1.46, 10.909, 5.5], [-4.367, 10.909, 5.5], [-0.007, 8.392, 5.5], [-2.913, 8.392, 5.5], [1.447, 5.874, 5.5], [-1.46, 5.874, 5.5], [2.9, 3.357, 5.5], [-0.007, 3.357, 5.5], [-2.913, 13.426, 5.5], [1.447, 0.84, 5.5], [-2.036, 11.459, 14.6], [0.729, 11.142, 14.594], [-1.042, 15.729, 14.547], [-5.866, 17.716, 14.586], [-2.839, 17.425, 14.6], [-3.306, 21.948, 14.557], [-0.142, 13.439, 14.519], [-1.2, 9.169, 14.577], [-2.838, 13.746, 14.511], [-4.134, 19.5, 14.529], [-4.562, 15.643, 14.505], [-5.841, 21.402, 14.569], [-1.338, 13.769, 16.648], [1.516, 12.569, 16.641], [-3.762, 15.011, 16.687], [-4.812, 20.201, 16.717], [-2.142, 18.844, 16.673], [-7.282, 21.41, 16.689], [-0.653, 11.299, 16.709], [-5.102, 22.731, 16.61], [-3.522, 12.462, 16.591], [-4.334, 17.593, 16.631], [-1.661, 16.4, 16.778], [-6.908, 18.802, 16.77], [-1.997, 11.936, 18.735], [0.668, 10.677, 18.735], [-0.301, 15.712, 18.735], [-5.63, 18.229, 18.735], [-2.966, 16.97, 18.735], [-3.934, 22.005, 18.735], [0.183, 13.194, 18.735], [-1.512, 9.418, 18.735], [-2.481, 14.453, 18.735], [-3.45, 19.488, 18.735], [-5.146, 15.712, 18.735], [-6.114, 20.746, 18.735], [-1.149, 13.824, 20.79], [1.516, 12.565, 20.79], [-3.813, 15.082, 20.79], [-4.782, 20.117, 20.79], [-2.118, 18.858, 20.79], [-7.447, 21.376, 20.79], [-0.664, 11.306, 20.79], [-5.267, 22.634, 20.79], [-3.329, 12.565, 20.79], [-4.298, 17.6, 20.79], [-1.633, 16.341, 20.79], [-6.962, 18.858, 20.79]]}, "structure_relaxed_by_DFT": {"cell_angstrom": [[4.36, 2.517, 0.0], [-7.267, 12.586, 0.0], [0.0, 0.0, 26.29]], "elements": ["W", "W", "W", "W", "W", "W", "W", "W", "W", "W", "C", "C", "C", "C", "C", "C", "C", "C", "C", "C", "W", "W", "W", "W", "W", "W", "W", "W", "W", "W", "C", "C", "C", "C", "C", "C", "C", "C", "C", "C", "W", "W", "W", "W", "W", "W", "W", "W", "W", "W", "C", "C", "C", "C", "C", "C", "C", "C", "C", "C", "Zn", "Zn", "Zn", "Zn", "Zn", "Zn", "Cu", "Cu", "Cu", "Cu", "Cu", "Cu", "Zn", "Zn", "Zn", "Zn", "Zn", "Zn", "Cu", "Cu", "Cu", "Cu", "Cu", "Cu", "Zn", "Zn", "Zn", "Zn", "Zn", "Zn", "Cu", "Cu", "Cu", "Cu", "Cu", "Cu", "Zn", "Zn", "Zn", "Zn", "Zn", "Zn", "Cu", "Cu", "Cu", "Cu", "Cu", "Cu"], "positions_angstrom": [[-5.789, 10.124, 12.26], [-4.28, 12.586, 12.26], [-4.405, 7.523, 12.276], [-2.903, 10.072, 12.292], [-2.933, 4.965, 12.304], [-1.565, 7.566, 12.293], [-1.45, 2.503, 12.286], [-0.015, 5.029, 12.26], [0.018, 0.052, 12.29], [1.456, 2.492, 12.259], [-1.457, 10.929, 10.92], [-4.337, 10.923, 10.903], [-0.027, 8.362, 10.943], [-2.945, 8.394, 10.909], [1.446, 5.854, 10.908], [-1.483, 5.862, 10.939], [2.913, 3.353, 10.912], [0.004, 3.353, 10.912], [-2.874, 13.461, 10.91], [1.49, 0.838, 10.915], [-5.807, 10.075, 9.459], [-4.35, 12.593, 9.459], [-4.369, 7.547, 9.465], [-2.906, 10.072, 9.465], [-2.917, 5.028, 9.472], [-1.466, 7.547, 9.47], [-1.454, 2.515, 9.464], [-0.009, 5.031, 9.462], [0.009, 0.006, 9.463], [1.458, 2.518, 9.459], [-1.453, 10.908, 8.089], [-4.36, 10.908, 8.089], [0.0, 8.391, 8.089], [-2.907, 8.391, 8.089], [1.453, 5.874, 8.089], [-1.453, 5.874, 8.089], [2.907, 3.356, 8.089], [0.0, 3.356, 8.089], [-2.907, 13.425, 8.089], [1.453, 0.839, 8.089], [-1.456, 12.587, 6.59], [-4.363, 12.587, 6.59], [-0.003, 10.07, 6.59], [-2.91, 10.07, 6.59], [1.45, 7.553, 6.59], [-1.456, 7.553, 6.59], [2.904, 5.036, 6.59], [-0.003, 5.036, 6.59], [4.357, 2.518, 6.59], [1.45, 2.518, 6.59], [-1.46, 10.909, 5.5], [-4.367, 10.909, 5.5], [-0.007, 8.392, 5.5], [-2.913, 8.392, 5.5], [1.447, 5.874, 5.5], [-1.46, 5.874, 5.5], [2.9, 3.357, 5.5], [-0.007, 3.357, 5.5], [-2.913, 13.426, 5.5], [1.447, 0.84, 5.5], [-1.977, 11.461, 14.54], [0.776, 11.123, 14.544], [-1.082, 15.693, 14.495], [-5.817, 17.84, 14.532], [-2.85, 17.404, 14.551], [-3.326, 21.981, 14.529], [-0.077, 13.446, 14.454], [-1.181, 9.186, 14.528], [-2.868, 13.715, 14.434], [-4.033, 19.536, 14.508], [-4.6, 15.664, 14.458], [-5.829, 21.376, 14.524], [-1.322, 13.775, 16.578], [1.524, 12.585, 16.579], [-3.691, 15.06, 16.618], [-4.828, 20.203, 16.663], [-2.126, 18.877, 16.582], [-7.272, 21.418, 16.64], [-0.636, 11.298, 16.648], [-5.073, 22.736, 16.535], [-3.528, 12.485, 16.525], [-4.312, 17.621, 16.578], [-1.602, 16.477, 16.711], [-6.914, 18.797, 16.709], [-1.988, 11.935, 18.652], [0.676, 10.676, 18.652], [-0.293, 15.711, 18.652], [-5.622, 18.228, 18.652], [-2.957, 16.97, 18.652], [-3.926, 22.004, 18.652], [0.192, 13.194, 18.652], [-1.504, 9.418, 18.652], [-2.473, 14.452, 18.652], [-3.442, 19.487, 18.652], [-5.137, 15.711, 18.652], [-6.106, 20.745, 18.652], [-1.141, 13.823, 20.707], [1.524, 12.564, 20.707], [-3.805, 15.082, 20.707], [-4.774, 20.116, 20.707], [-2.11, 18.858, 20.707], [-7.439, 21.375, 20.707], [-0.656, 11.306, 20.707], [-5.258, 22.633, 20.707], [-3.321, 12.564, 20.707], [-4.29, 17.599, 20.707], [-1.625, 16.34, 20.707], [-6.954, 18.858, 20.707]]}, "work_of_adhesion_is_capped": "The calculated work to part is larger than the metal's own work of cohesion, so the work of adhesion is the latter. The work to part is the interface's, and a margin of under about 0.1 J/m² doesn't settle which would break first.", "notes_on_the_results": {"warnings": ["The first layer's atoms have moved sideways against one another by 0.6 Å in rms, so that layer has turned or rearranged under the rest of the film, and the results are for that structure. In PET-MAD this placing takes 3.66 J/m² to part, against a median of 3.63 for all 16."]}, "run_times": ["search of a film's placings with PET-MAD (108 atoms): 75 s on 16 vCPUs (AMD EPYC).", "r²SCAN+rVV10 relaxation of a slab, 5 runs (48 to 108 atoms): 39 to 822 s each on 16 vCPUs (AMD EPYC, Intel Xeon)."]}